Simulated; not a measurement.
{"formula": "MnRh6Zn", "space_group": "P4/mmm", "property": "relaxed structure and formation energy", "method": {"name": "r²SCAN", "program": "dft", "known_error": "On magnetic metals in our tests, it missed measured formation enthalpies by 0.08 eV per atom and volumes by 2% on average. Its competing phases and elements may have used any of our builds. Put on one zero, their energies agreed within 0.13 meV per atom in nine of ten, but about one magnetic run in fifty ended in another state."}, "notes": ["A learned potential took the relaxation's first steps, and DFT finished it. No distortion of lower symmetry was looked for, except any that an order of spins or orbitals brings, so the crystal may be unstable against one.", "The hull is built from a list of measured and predicted phases of these elements, in the same method. Most of those were relaxed by a learned potential and then loosely by DFT, which in a few left the potential's cell as it was.", "In our tests the cohesive energies of 22 transition metals missed by 0.4 eV per atom on average, and a compound carries its elements' errors in proportion.", "The states at the Fermi level are averaged over about 0.1 eV.", "A label such as Rh1 counts that element's sites, in the structure's order.", "The formation energy is relative to antiferromagnetic δ-Mn (lower in r²SCAN than its usual form), fcc Rh and hcp Zn.", "Our list of phases has no other structure of this formula, so none was compared.", "r²SCAN can give a metal moments that are too large, or that the real one lacks, and can choose the wrong order."], "structure": {"cell": {"a": 5.376, "c": 3.78}, "sites": [["Mn", "1a", 0, 0, 0], ["Rh", "2f", 0, 0.5, 0], ["Rh", "4k", 0.2491, 0.2491, 0.5], ["Zn", "1c", 0.5, 0.5, 0]], "relaxed_in": "r²SCAN", "before_relaxation": {"source": "a calculated one from the Alexandria database", "space_group": "P4/mmm", "cell": {"a": 5.414, "c": 3.816}, "sites": [["Mn", "1a", 0, 0, 0], ["Rh", "2f", 0, 0.5, 0], ["Rh", "4k", 0.2477, 0.2477, 0.5], ["Zn", "1c", 0.5, 0.5, 0]]}}, "values": {"formation_energy_eV_per_atom": -0.183, "energy_above_hull_meV_per_atom": 54, "cohesive_energy_eV_per_atom": 4.85, "band_gap_eV": 0.0, "states_at_fermi_level_per_eV_per_atom": 1.03, "unenhanced_sommerfeld_coefficient_mJ_per_K2_per_mol_of_atoms": 2.42, "density_g_per_cm3": 11.21, "volume_Å3_per_atom": 13.66, "magnetic_order": "antiferromagnetic", "kind_of_order_is_decided_in_this_method": true, "net_moment_μB_per_formula_unit": 0.0, "dimensions_of_bonding": 3, "is_polar": false, "nearest_neighbours_Å": {"Mn–Rh": 2.68, "Rh–Rh": 2.68, "Rh–Zn": 2.69}, "neighbours": {"Mn": "12 Rh (8 at 2.68 and 4 at 2.69 Å) [cuboctahedron]", "Rh1": "8 Rh at 2.68 Å, 2 Mn at 2.69 Å and 2 Zn at 2.69 Å [cuboctahedron]", "Rh2": "2 Mn at 2.68 Å, 8 Rh (6 at 2.68 and 2 at 2.70 Å) and 2 Zn at 2.69 Å [cuboctahedron]", "Zn": "12 Rh at 2.69 Å [cuboctahedron]"}, "shortest_distances_of_other_pairs_Å": {"Mn–Mn": 3.78, "Zn–Zn": 3.78, "Mn–Zn": 3.8}, "lowest_mixture_of_other_formulas": [{"formula": "MnRh7", "space_group": "Fm-3m", "share_of_atoms": 0.667, "formation_energy_eV_per_atom": -0.129, "structure_is_by_analogy": true}, {"formula": "MnRh6Zn5", "space_group": "Cmmm", "share_of_atoms": 0.25, "formation_energy_eV_per_atom": -0.447, "structure_is_from": "Alexandria"}, {"formula": "MnRh2Zn", "space_group": "Fm-3m", "share_of_atoms": 0.083, "formation_energy_eV_per_atom": -0.461, "structure_is_from": "the Materials Project"}], "energy_above_that_mixture_meV_per_atom": 54}, "run_times": {"relaxation_and_ground_state": ["The learned potential PET-OMat, first guess at the structure, which DFT may not use (8 atoms): 6 s on 4 vCPUs (AMD EPYC).", "r²SCAN single point, 8 runs (spin-polarised): from 10 s (8 atoms, 90 k-points) to 23 s (8 atoms, 784 k-points) on 4 vCPUs (AMD EPYC), summing to 2.1 min.", "r²SCAN single point, 3 runs (16 atoms, spin-polarised): from 12 s (192 k-points, light settings) to 20 s (400 k-points) on 16 vCPUs (AMD EPYC), summing to 45 s.", "r²SCAN relaxation, 2 runs (spin-polarised, 6 steps): 11 s (8 atoms, 350 k-points) and 24 s (16 atoms, 180 k-points) on 16 vCPUs (AMD EPYC).", "r²SCAN single point with band energies (16 atoms, 400 k-points, bands at 106 k-points, spin-polarised): 33 s on 16 vCPUs (AMD EPYC).", "Together these used 39 vCPU-minutes."]}}